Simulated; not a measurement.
{"formula": "BaMg2IrGa", "space_group": "P4/mmm", "property": "electric field gradients and quadrupole couplings", "method": {"name": "r²SCAN", "program": "our DFT code", "known_error": "In our tests on 74 crystals, none a known magnet or with a U, 83 quadrupole couplings lay typically 10% from the measured ones, but small ones can be far off, and in four salts with nearly degenerate d orbitals Fe's Mössbauer splittings were mostly 1.6 to 3 times too large."}, "notes": ["The gradients are for atoms at rest. Vzz is the tensor's principal value of largest size. A coupling is the size of eQVzz/h, for the isotope's tabulated quadrupole moment Q (Stone, IAEA, INDC(NDS)-0833, 2021). The gradients are calculated with harder PAW data than usual, which can change the gradients at elements other than Ir by about a tenth.", "Spin–orbit coupling is left out, which can move the gradients at and beside Ir. In our tests it moved some heavy elements' by next to nothing, and Bi's in Bi₂Se₃ by over half.", "The gradient at Ir is less sure than the known error says. In our repeats of gradients over 0.3 × 10²¹ V/m² that passed our other checks, our DFT code's and VASP's sizes differed by over a quarter at 17 of 48 sites of Ni and 12 of 44 of Ir, against 4% of all others.", "The gradients are those of the magnetic state, whose order, uneven filling of the orbitals or slight distortion can give a site a gradient or an asymmetry that the structure's symmetry forbids. Where it makes a site's atoms differ, the largest is given. An NQR line leaves out the hyperfine field of that order, which would split it."], "caution": "Some of these results are doubtful; see the notes after them.", "values": {"sites": {"Ba": {"Vzz_1e21_V_per_m2": -0.65, "asymmetry": 0.0, "isotope": "137Ba", "quadrupole_coupling_size_MHz": 3.69, "highest_NQR_line_MHz": 1.84}, "Mg": {"Vzz_1e21_V_per_m2": -4.91, "asymmetry": 0.27, "isotope": "25Mg", "quadrupole_coupling_size_MHz": 23.6, "highest_NQR_line_MHz": 6.99}, "Ga": {"Vzz_1e21_V_per_m2": -21.2, "asymmetry": 0.0, "isotope": "69Ga", "quadrupole_coupling_size_MHz": 87.7, "highest_NQR_line_MHz": 43.9}}}, "structure": {"cell": {"a": 5.087, "c": 4.859}, "sites": [["Ba", "1a", 0, 0, 0], ["Mg", "2e", 0, 0.5, 0.5], ["Ir", "1d", 0.5, 0.5, 0.5], ["Ga", "1c", 0.5, 0.5, 0]], "relaxed_in": "r²SCAN", "starting_structure": "a calculated one from the Open Quantum Materials Database"}, "ground_state": {"method": "r²SCAN", "program": "our DFT code", "energy_above_hull_meV_per_atom": 0, "magnetic_order": "ferromagnetic", "kind_of_order_is_decided_in_this_method": false}, "notes_on_the_results": {"notes": ["By Löwdin's projections, Ir's d orbitals hold 8.46 electrons, and dxy + dx²−y² − (dxz + dyz)/2 − dz² is +0.33, with z along the axis of Vzz. These counts move charge from anions to cations, so they compare only between sites with like neighbours, and to about 0.03 electron. A positive imbalance makes Vzz more positive, but uneven p orbitals, which aren't counted, often outweigh it.", "At Ba, Mg and Ga, a coarser mesh of k-points may change the gradient by up to a quarter, or by 0.04 × 10²¹ V/m² where it is small.", "The remaining notes are on the crystal's structure and ground state.", "The magnetic order is undecided, since a rougher run with opposed spins, which are slight within the atomic spheres, ended near or below parallel spins and wasn't followed up. DFT often gives a metal weak moments that the real one lacks, so this one's may not be real."]}, "run_times": {"this_property": ["Our DFT code, r²SCAN single point with electric field gradients (5 atoms, 3,168 k-points, spin-polarised, 800 eV cutoff): 74 s on 16 vCPUs (AMD EPYC).", "Our DFT code, r²SCAN single point with electric field gradients (5 atoms, 1,458 k-points, spin-polarised, 800 eV cutoff): 2.0 min on 4 vCPUs (AMD EPYC).", "Our DFT code, r²SCAN single point (5 atoms, 686 k-points, spin-polarised): 25 s on 4 vCPUs (AMD EPYC).", "Together these used 29 vCPU-minutes."]}}